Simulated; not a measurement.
{"formula": "Hf6Fe5Rh", "space_group": "Immm", "property": "magnetic ground state among collinear orders", "method": {"name": "r²SCAN", "program": "dft", "known_error": "On metals of V to Ni other than oxides and halides in our tests, it told rightly whether a magnet has a net moment or is an antiferromagnet in 82 of 96, made strong magnets' net moments 14% too large on average, and gave moments to 13 of 22 that have no magnetic order. Its competing phases and elements may have used any of our builds. Put on one zero, their energies agreed within 0.13 meV per atom in nine of ten, but about one magnetic run in fifty ended in another state."}, "notes": ["The moments are spins alone, and a site's is that within a sphere whose radius is about 0.4 of its atom's shortest bond.", "A label such as Hf1 counts that element's sites, in the structure's order.", "The values with spin–orbit coupling rest on a further run, with no atom moved and the spins started along c. All the others leave it out.", "r²SCAN puts the magnetic metals Cr, Fe and Co too low in energy beside many of their compounds, so one that has been made can seem unstable, most of all where that element is among its competing phases.", "Plain r²SCAN's moments in the antiferromagnetic metals that we tested were about right where the measured ones are large, but 1 to 2 μB too high where those are about 2 μB or less. Plain r²SCAN also gives moments, small or large, to many metals that have no magnetic order."], "caution": "Some of these results are doubtful; see the notes after them.", "values": {"magnetic_order": "antiferromagnetic", "kind_of_order_is_decided_in_this_method": true, "net_moment_μB_per_formula_unit": 0.0, "site_moments_μB": {"Hf1": [0.09, -0.09], "Hf2": [0.04, -0.04], "Fe1": [1.33, -1.33], "Fe2": [1.15, -1.15], "Fe3": [1.21, -1.21], "Rh": [0.13, -0.13]}, "with_spin_orbit": {"sizes_of_spin_moments_μB": {"Fe": {"from": 1.17, "to": 1.34}}}, "without_it_on_the_same_k_points": {"sizes_of_spin_moments_μB": {"Fe": {"from": 1.17, "to": 1.35}}}, "list_of_orders": [{"order": "the ground state's order (spins opposed in none of the Fe1–Fe2 pairs at 3.16 Å, half of the Fe2–Fe3 pairs at 3.16 Å and 4/5 of the Fe1–Fe3 pairs at 4.47 Å)", "energy_meV_per_magnetic_atom": -28}, {"order": "spins opposed in half of the Fe1–Fe2 pairs at 3.16 Å, 1/4 of the Fe2–Fe3 pairs at 3.16 Å and 3/5 of the Fe1–Fe3 pairs at 4.47 Å", "energy_meV_per_magnetic_atom": -23}, {"order": "parallel spins", "energy_meV_per_magnetic_atom": 0}, {"order": "spins opposed in all of the Fe1–Fe2 pairs at 3.16 Å, none of the Fe2–Fe3 pairs at 3.16 Å and all of the Fe1–Fe3 pairs at 4.47 Å", "energy_meV_per_magnetic_atom": 12.9}]}, "structure": {"cell": {"a": 4.486, "b": 6.289, "c": 13.45}, "sites": [["Hf", "4g", 0, 0.2434, 0], ["Hf", "8l", 0, 0.2534, 0.3308], ["Fe", "2b", 0, 0.5, 0.5], ["Fe", "4i", 0, 0, 0.1663], ["Fe", "4j", 0.5, 0, 0.3339], ["Rh", "2c", 0.5, 0.5, 0]], "relaxed_in": "r²SCAN", "starting_structure": "a calculated one from the Alexandria database"}, "ground_state": {"method": "r²SCAN", "program": "dft", "energy_above_hull_meV_per_atom": 46}, "notes_on_the_results": {"notes": ["By their coarse meshes of k-points, the list's energies can be several meV off.", "Spins are opposed in all of the Fe2–Fe3 pairs at 3.14 Å and in none of the Fe1–Fe2 pairs at 3.17 Å. The spins form alternating (010) layers, 3.1 Å apart.", "This is the lowest state found from 32 collinear starts. The list's distances and energies, per Fe, are from rougher runs with fewer k-points, on the structure relaxed from parallel spins. With the two compared states relaxed and with the full k-points, this state lies 33 meV per Fe below parallel spins. The list leaves out further states, from +10.1 up."]}}